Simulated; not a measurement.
{"formula": "Y3CoZn", "space_group": "P-1", "property": "magnetic ground state among collinear orders", "method": {"name": "r²SCAN", "program": "dft", "known_error": "On metals of V to Ni other than oxides and halides in our tests, it told rightly whether a magnet has a net moment or is an antiferromagnet in 82 of 96, made strong magnets' net moments 14% too large on average, and gave moments to 13 of 22 that have no magnetic order. Its competing phases and elements may have used any of our builds. Put on one zero, their energies agreed within 0.13 meV per atom in nine of ten, but about one magnetic run in fifty ended in another state."}, "notes": ["The moments are spins alone, and a site's is that within a sphere whose radius is about 0.4 of its atom's shortest bond.", "A label such as Y2 counts that element's sites, in the structure's order.", "r²SCAN puts the magnetic metals Cr, Fe and Co too low in energy beside many of their compounds, so one that has been made can seem unstable, most of all where that element is among its competing phases.", "Plain r²SCAN's moments in the antiferromagnetic metals that we tested were about right where the measured ones are large, but 1 to 2 μB too high where those are about 2 μB or less. Plain r²SCAN also gives moments, small or large, to many metals that have no magnetic order."], "caution": "Some of these results are doubtful; see the notes after them.", "values": {"magnetic_order": "antiferromagnetic", "kind_of_order_is_decided_in_this_method": true, "net_moment_μB_per_formula_unit": 0.0, "site_moments_μB": {"Y2": [0.07, -0.07], "Y3": [0.18, -0.18], "Co": [1.31, -1.31]}, "list_of_orders": [{"order": "the ground state's order (spins opposed in none of the Co–Co pairs at 2.24 Å, none at 3.98 Å, all at 4.72 Å and all at 7.62 Å)", "energy_meV_per_magnetic_atom": -21}, {"order": "spins opposed in none of the Co–Co pairs at 2.24 Å, none at 3.98 Å, all at 4.72 Å and none at 7.62 Å", "energy_meV_per_magnetic_atom": -15.1}, {"order": "spins opposed in none of the Co–Co pairs at 2.24 Å, none at 3.98 Å, none at 4.72 Å and all at 7.62 Å", "energy_meV_per_magnetic_atom": -1.7}, {"order": "parallel spins", "energy_meV_per_magnetic_atom": 0}, {"order": "spins opposed in all of the Co–Co pairs at 2.24 Å, none at 3.98 Å, all at 4.72 Å and all at 7.62 Å (0.8 μB on Co)", "energy_meV_per_magnetic_atom": 66}]}, "structure": {"cell": {"a": 5.479, "b": 6.22, "c": 8.157, "alpha": 73, "beta": 81.84, "gamma": 65.26}, "sites": [["Y", "2i", 0.0183, 0.1717, 0.1318], ["Y", "2i", 0.336, 0.1936, 0.6649], ["Y", "2i", 0.3573, 0.4792, 0.232], ["Co", "2i", 0.4663, 0.8428, 0.9844], ["Zn", "2i", 0.1442, 0.773, 0.5088]], "relaxed_in": "r²SCAN", "starting_structure": "a calculated one from the Alexandria database"}, "ground_state": {"method": "r²SCAN", "program": "dft", "energy_above_hull_meV_per_atom": 71}, "notes_on_the_results": {"notes": ["By their coarse meshes of k-points, the list's energies can be several meV off.", "Spins are parallel out to 4.06 Å, and opposed in all of the Co–Co pairs at 4.64 Å and in all at 5.48 Å. The spins form alternating (101) layers, 4.2 Å apart.", "This is the lowest state found from 17 collinear starts. The list's distances and energies, per Co, are from rougher runs with fewer k-points, on the structure relaxed from parallel spins. With the two compared states relaxed and with the full k-points, this state lies 30 meV per Co below parallel spins. The list leaves out further states, from +17.5 up."]}}